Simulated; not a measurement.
{"formula": "RbLiBeBr4", "space_group": "P2_1/m", "property": "effective masses", "method": {"name": "r²SCAN+rVV10 without spin–orbit coupling or phonons, as the bare bands' conductivity masses, averaged over each edge's carriers at 300 K", "program": "The DFT code and BoltzTraP2 26.3.1", "known_error": "In our tests against HSE06 with spin–orbit coupling, r²SCAN's mean masses were 8% off for the electrons of 12 semiconductors and 13% off for the holes of nine, which were mostly too light."}, "notes": ["A carrier's mass is the harmonic mean over directions.", "The distance to the next band is the least at one k-point, among the states within 0.1 eV of the edge.", "Values are capped at 50 mₑ. A heavier mass is only rough, and the interpolation's noise can make it far too light.", "The remaining notes are on the crystal's structure and ground state.", "The gap of a halide in r²SCAN+rVV10 is typically 25 to 35% too narrow, by our tests."], "values": {"electron_mass_mₑ": 0.35, "electron_masses_by_direction_mₑ": {"at 12° from a": 0.36, "across that direction": 0.35}, "electron_density_of_states_mass_mₑ": 0.35, "effective_density_of_conduction_states_at_300_K_per_cm3": 5.1e+18, "conduction_bottom_at": "Γ", "distance_to_the_next_conduction_band_eV": 0.97, "hole_mass_mₑ": 1.4, "hole_masses_by_direction_mₑ": {"along b": 0.51, "along a": 6.7, "normal to the ab plane": "over 50"}, "hole_density_of_states_mass_mₑ": 4.0, "effective_density_of_valence_states_at_300_K_per_cm3": 2e+20, "valence_top_at": "Γ", "distance_to_the_next_valence_band_eV": 0.57}, "structure": {"cell": {"a": 5.872, "b": 7.242, "c": 9.448, "beta": 109.76}, "sites": [["Rb", "2e", 0.1713, 0.25, 0.3918], ["Li", "2e", 0.3771, 0.25, 0.9972], ["Be", "2e", 0.6662, 0.25, 0.7949], ["Br", "2e", 0.7816, 0.25, 0.6011], ["Br", "2e", 0.9556, 0.25, 0.0084], ["Br", "4f", 0.4281, 0.0087, 0.7861]], "relaxed_in": "r²SCAN+rVV10", "starting_structure": "a calculated one from the Alexandria database"}, "ground_state": {"method": "r²SCAN+rVV10", "program": "dft", "energy_above_hull_meV_per_atom": 21, "magnetic_order": "none"}, "notes_on_the_results": {"notes": ["Holes, whose edge lies at Γ: 0.51 mₑ along b, 6.72 along a and 380 normal to the ab plane, with a harmonic mean of 1.42. Their density-of-states mass, with all bands and valleys, is 3.95 mₑ. At the edge's own wavevector, the next band lies 0.77 eV lower. Among the states within 0.1 eV of the edge, that vertical distance falls to about 0.57 eV."]}, "run_times": {"this_property": ["r²SCAN+rVV10 single point with band energies, 6 runs (14 atoms, 24 k-points): from 4 s (bands at 52 k-points) to 17 s (bands at 320 k-points) on 16 vCPUs, summing to 60 s.", "r²SCAN+rVV10 single point with band energies (14 atoms, 24 k-points, bands at 1 k-point): 8 s on 4 vCPUs (Intel Xeon).", "BoltzTraP2, band interpolation and Boltzmann transport (14 atoms, 2 bands, 522 irreducible k-points): 11 s on 4 vCPUs (AMD EPYC).", "Together these used 17 vCPU-minutes."]}}